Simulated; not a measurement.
{"formula": "CaZn2N2", "space_group": "P-3m1", "property": "relaxed structure and ground state", "method": {"name": "rVV10", "program": "VASP 6.6.1", "in_general": "The crystal is relaxed with density functional theory in VASP, a plane-wave PAW code, using rVV10, a nonlocal van der Waals functional, with spin. DFT starts from a learned potential's guess (PET-MAD or PET-OMat) where that lies near the starting structure, and from the starting structure too where the guess goes far. A few collinear magnetic orders are tried wherever a moment survives, and the relaxation keeps the starting symmetry unless such an order lowers it. All this is at 0 K, for perfectly ordered crystals, without zero-point energy, spin–orbit coupling or a Hubbard U. VASP gives the energies, forces and stresses, and our own optimiser moves the atoms and the cell, with the stress corrected for the finite cutoff."}, "structure": {"cell": {"a": 3.486, "c": 6.071}, "sites": [["Ca", "1a", 0, 0, 0], ["Zn", "2d", "1/3", "2/3", 0.3593], ["N", "2d", "1/3", "2/3", 0.7437]], "relaxed_in": "rVV10", "starting_structure": "a calculated one from the Materials Project", "before_relaxation": {"space_group": "P-3m1", "cell": {"a": 3.446, "c": 5.99}, "sites": [["Ca", "1a", 0, 0, 0], ["Zn", "2d", "1/3", "2/3", 0.362], ["N", "2d", "1/3", "2/3", 0.7384]]}}, "values": {"volume_Å3_per_atom": 12.78, "density_g_per_cm3": 5.17, "formation_energy_eV_per_atom": -0.469, "band_gap_eV": 0.55, "least_direct_gap_eV": 0.55, "magnetic_order": "none"}, "notes_on_the_results": {"notes": ["Relaxed CaZn₂N₂: space group P-3m1, 5 atoms in the primitive cell, 12.78 Å³ per atom, 5.17 g/cm³", "Neighbours: Ca has 6 N at 2.54 Å and 6 Zn at 2.97 Å [CaN₆ octahedron, angles 86 to 94°]. Zn has 4 N (3 at 2.11 and 1 at 2.33 Å), 3 Zn at 2.64 Å and 3 Ca at 2.97 Å [ZnN₄ tetrahedron, uneven bonds]. N has 4 Zn (3 at 2.11 and 1 at 2.33 Å) and 3 Ca at 2.54 Å. The shortest Ca–Ca distance is 3.49 Å.", "Formation energy: −0.469 eV per atom, from fcc Ca (space group Fm-3m), hcp Zn (space group P6_3/mmc) and N₂ molecules.", "Magnetism: no moments survive from a start with parallel spins.", "Band gap (rVV10): 0.55 eV, direct, at Γ."]}, "run_times": {"this_calculation": ["VASP, rVV10 single point, 3 runs (5 atoms): from 22 s (81 k-points, spin-polarised, light settings) to 35 s (576 k-points) on 16 vCPUs (AMD EPYC), summing to 87 s.", "The learned potential PET-OMat, finite-difference Hessian to precondition DFT's relaxation (5 atoms): 8 s on 4 vCPUs (Intel Xeon).", "VASP, rVV10 relaxation (5 atoms, 196 k-points, 4 steps): 76 s on 16 vCPUs (AMD EPYC).", "VASP, rVV10 single point with band energies (5 atoms, 375 k-points, bands at 241 k-points): 42 s on 16 vCPUs (AMD EPYC).", "Together these used 55 vCPU-minutes."]}}